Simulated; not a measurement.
{"formula": "C14H17FO4", "space_group": "P-1", "property": "Bader charges", "method": {"name": "r²SCAN+rVV10, with Bader's analysis of the density", "program": "our DFT code", "known_error": "In our tests on over 100 crystals, our DFT code's and VASP's mean charges of an element differed by 0.01 e in the median, and by about 0.3 e at most, in perchlorates, where our DFT code's match a calculation with all the electrons."}, "notes": ["Sites are numbered by element in the order of the structure's list, and are given only where an element's atoms differ by 0.05 e or more.", "A Bader charge is not an oxidation state: in a salt it's usually smaller, and in an alloy it also counts how the atoms share the space.", "Our own script averages the atoms' charges, and gives any maximum of the density on a bond between two like atoms of a non-metal or metalloid to those atoms.", "The remaining notes are on the crystal's structure and ground state.", "In a crystal of molecules, the gap in r²SCAN+rVV10 was typically 35 to 45% narrower than by G₀W₀ in our tests."], "structure": {"cell": {"a": 7.084, "b": 7.798, "c": 11.633, "alpha": 88.36, "beta": 77.19, "gamma": 73.85}, "sites": [["C", "2i", 0.038, 0.2279, 0.2914], ["C", "2i", 0.0387, 0.5884, 0.7127], ["C", "2i", 0.0752, 0.8763, 0.7373], ["C", "2i", 0.1574, 0.1681, 0.9877], ["C", "2i", 0.221, 0.5088, 0.7452], ["C", "2i", 0.2533, 0.8073, 0.7731], ["C", "2i", 0.2732, 0.2601, 0.5355], ["C", "2i", 0.2875, 0.2916, 0.9675], ["C", "2i", 0.302, 0.3088, 0.7456], ["C", "2i", 0.3221, 0.6219, 0.7802], ["C", "2i", 0.3907, 0.7347, 0.4339], ["C", "2i", 0.4132, 0.2199, 0.6216], ["C", "2i", 0.4265, 0.6255, 0.1679], ["C", "2i", 0.4262, 0.2604, 0.8408], ["H", "2i", 0.0466, 0.4972, 0.3091], ["H", "2i", 0.0925, 0.8645, 0.0271], ["H", "2i", 0.1808, 0.166, 0.3143], ["H", "2i", 0.1334, 0.2239, 0.5692], ["H", "2i", 0.1724, 0.2552, 0.7714], ["H", "2i", 0.1948, 0.4302, 0.9797], ["H", "2i", 0.2344, 0.4013, 0.5142], ["H", "2i", 0.2671, 0.8044, 0.3932], ["H", "2i", 0.3069, 0.6682, 0.2467], ["H", "2i", 0.3503, 0.1833, 0.4532], ["H", "2i", 0.3368, 0.8922, 0.7979], ["H", "2i", 0.3452, 0.7744, 0.5274], ["H", "2i", 0.3592, 0.6438, 0.091], ["H", "2i", 0.3838, 0.2647, 0.0313], ["H", "2i", 0.3833, 0.9545, 0.1174], ["H", "2i", 0.4095, 0.5909, 0.4281], ["H", "2i", 0.4495, 0.0761, 0.6354], ["O", "2i", 0.0207, 0.7684, 0.0363], ["O", "2i", 0.2158, 0.0133, 0.0198], ["O", "2i", 0.4617, 0.9207, 0.178], ["O", "2i", 0.4842, 0.5632, 0.8299], ["F", "2i", 0.0043, 0.0561, 0.7332]], "relaxed_in": "r²SCAN+rVV10", "starting_structure": "a measured one from the Crystallography Open Database"}, "values": {"mean_charges_e": {"C": 0.26, "H": 0.11, "O": -1.21, "F": -0.7}, "charges_of_unlike_sites_e": {"C1": 0.01, "C2": -0.03, "C3": 0.44, "C4": 1.64, "C5": 0.0, "C6": 0.01, "C7": -0.02, "C8": -0.02, "C9": 0.04, "C10": 0.5, "C11": -0.03, "C12": 0.07, "C13": 0.46, "C14": 0.58, "H1": 0.05, "H2": 0.65, "H3": 0.09, "H4": 0.01, "H5": 0.04, "H6": 0.07, "H7": 0.0, "H8": 0.01, "H9": 0.06, "H10": 0.0, "H11": 0.12, "H12": 0.02, "H13": 0.05, "H14": 0.07, "H15": 0.62, "H16": 0.0, "H17": 0.01, "O1": -1.22, "O2": -1.27, "O3": -1.17, "O4": -1.16}, "mean_basin_volumes_Å3": {"C": 8.5, "H": 5.9, "O": 15.1, "F": 14.6}}, "ground_state": {"method": "r²SCAN+rVV10", "program": "our DFT code", "energy_above_hull_meV_per_atom": 171, "magnetic_order": "none"}, "notes_on_the_results": {"notes": ["The remaining notes are on the crystal's structure and ground state.", "Its volume ends 7% smaller than in the measured structure from which it began. The calculation leaves out thermal and zero-point expansion."]}, "run_times": {"this_property": ["Our DFT code, r²SCAN+rVV10 single point with Bader charges (72 atoms, 80 k-points): 63 s on 16 vCPUs (Intel Xeon)."]}}